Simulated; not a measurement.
{"formula": "CsPbAsO4", "space_group": "P2_1/m", "property": "point defect", "of": {"defect": "N on O's site", "site": ["O", "4f", 0.3977, 0.5214, 0.2165]}, "method": {"name": "r²SCAN supercell at one k-point, searched from several starting structures in PBEsol, corrected for its size, and set against HSE06's band edges", "program": "VASP 6.6.1, with our DFT code for the band edges and the permittivity, and pydefect 0.10.1 for the correction", "known_error": "Twenty-four acceptors' levels were 0.26 eV from measured ones on average, and mostly too deep; formation energies were 0.5 eV off for Schottky and Frenkel pairs, nearly all in halides, and a like calculation of neutral oxygen vacancies was 0.8 eV off."}, "notes": ["The band edges are HSE06's, by our DFT code, 4.7 eV apart. Aligned by the mean electrostatic potential, HSE06's valence-band top lies 0.54 eV below r²SCAN's, and its conduction-band bottom 0.23 eV above r²SCAN's, whose gap is 3.97 eV with the supercell's settings. These values leave out spin–orbit coupling, which narrows the ground state's gap by 0.23 eV. Unless it is said below, a deep level stays put while those edges move, so its depth changes by that edge's shift.", "Only the nearest neighbours are listed, so longer bonds may be left out.", "The remaining notes are on the crystal's structure and ground state.", "The gap in r²SCAN is typically 20 to 30% too narrow, by our tests.", "With spin–orbit coupling a gap in r²SCAN is usually too narrow, so it needn't be nearer the real one than the gap without."], "caution": "Some of these results are doubtful; see the notes after them.", "values": {"stable_charges": null, "transition_levels": null, "formation_energy_with_fermi_level_at_valence_band_top_eV": null, "formation_energy_with_fermi_level_in_mid_gap_eV": null}, "structure": {"cell": {"a": 6.554, "b": 6.004, "c": 8.106, "beta": 111.72}, "sites": [["Cs", "2e", 0.1963, 0.25, 0.4604], ["Pb", "2e", 0.2837, 0.25, 0.9967], ["As", "2e", 0.7668, 0.25, 0.8188], ["O", "2e", 0.9143, 0.25, 0.6882], ["O", "2e", 0.9483, 0.25, 0.0346], ["O", "4f", 0.3977, 0.5214, 0.2165]], "relaxed_in": "r²SCAN", "starting_structure": "a calculated one from the Alexandria database"}, "ground_state": {"method": "r²SCAN", "program": "our DFT code", "energy_above_hull_meV_per_atom": 18, "magnetic_order": "none"}, "notes_on_the_results": {"notes": ["Charges from +1 to −1 were calculated, in a supercell of 56 atoms whose images lie 10.3 Å apart. There, at one mean-value k-point, away from Γ, VASP relaxed ten defect structures with PBEsol, and then, with r²SCAN, the best at each charge that the defect held. A relaxation stops, often at its first step in the second functional, once it is predicted to gain under 4 meV more in the first or 8 meV in the second, and that gain is counted. One that runs out of steps may have up to 50 meV left. The size correction (after Kumagai and Oba) uses a static permittivity of 6.4 to 10.9 by axis. Of three sites it is on the one that is lowest at a charge of −1, by 0.06 and 0.54 eV in PBEsol. Its other charges were started only there, and on another site its levels may differ.", "The defect's levels aren't settled, since at a charge of +1 the whole cell rearranged. Started from the same rearrangement, the perfect supercell gains nothing that matters in PBEsol, so the rearrangement is the defect's own, and reaches too far for this cell.", "The study goes on without counting those runs of the defect, so none of the numbers below is settled. That leaves no calculated state at a charge of +1, though one there may be stable. It may lie far lower, so any formation energy below may be far too high, and any charge beyond those that were calculated is a guess. As the Fermi level rises through the gap, the defect's charge goes from 0 to −1. (0/−1) lies 1.80 eV above the valence-band top and 2.93 eV below the conduction-band bottom. A missing state could only deepen the acceptor level.", "At a charge of −1, it has 1 As at 1.74 Å and 1 Pb at 2.24 Å, where O had 1 As at 1.70 Å and 1 Pb at 2.32 Å, and lies 0.7 Å off the site. At a charge of 0, with one unpaired electron and 59% of the atoms' spin on one N, it has 1 As at 1.80 Å and 1 Pb at 2.40 Å, where O had 1 As at 1.70 Å and 1 Pb at 2.32 Å, and lies 0.7 Å off the site.", "Formation energy, not settled: 2.80 eV with the Fermi level in mid-gap (3.37 eV at the valence-band top and 0.44 eV at the conduction-band bottom), under the conditions of growth that favour the defect most, with chemical potentials, counted from the elements at 0 K, of −1.03 eV for N and −2.31 eV for O, in equilibrium with N₂ gas at 1000 K and 1 bar, solid Cs₃AsO₄ from the Materials Project, solid Pb₈O₅(AsO₄)₂ from the Materials Project and solid Pb₂As₂O₅ from the Materials Project.", "At a charge of 0 the defect can capture an electron from the conduction-band bottom, which frees 2.93 eV. Its luminescence isn't settled, since its levels aren't, so these numbers are only for information. The atoms then move, by 4.8 amu^½ Å in mass-weighted distance, and give 0.99 eV to phonons, so the emission peaks at 1.94 eV. Of that relaxation, 0.37 eV is the correction for the cell's size, mostly for the ions' polarisation beyond it. The motion and its forces are only those within the cell. By the forces that set off that motion, the phonons' mean energy is 51 meV, and so the Huang–Rhys factor is 19. That makes the band 0.53 eV wide at half its height in the cold, and 0.61 eV at 300 K. The two states' parabolas cross 0.94 eV up, which is the classical barrier to capture without light. Any error in HSE06's gap passes into these energies.", "At a charge of +1 at least one starting structure didn't settle, or rearranged the whole cell, and is left out.", "These further numbers aren't settled. A state at a charge of +1 isn't counted, since the whole cell rearranged. If it is counted, then by r²SCAN's own states, at +1, 0 and −1, (+1/0) lies 1.26 eV above the valence-band top.", "The remaining notes are on the crystal's structure and ground state.", "The crystal lies 18 meV per atom above another structure of this formula, one built by analogy with a form of CsPbPO₄, in space group Pnma."]}, "run_times": {"this_property": ["Our DFT code, r²SCAN single point (14 atoms, 36 k-points): 9 s on 4 vCPUs (Intel Xeon).", "Our DFT code, HSE06 single point with band energies (14 atoms, 3×3×3 k-mesh, bands at 4 k-points): 77 s on 16 vCPUs (Intel Xeon).", "Our DFT code, r²SCAN single point with band energies (14 atoms, 80 k-points, bands at 4 k-points): 16 s on 4 vCPUs (Intel Xeon).", "Our DFT code, r²SCAN DFPT Γ-point phonons, permittivity and Born charges with their ground state (14 atoms, 36 k-points, further k-points of its own for the field's response): 56 s on 16 vCPUs (Intel Xeon).", "pydefect, finite-size charge corrections, 12 runs: 2 to 3 s each on 4 vCPUs, summing to 28 s.", "Its runs, timed or not, include those on the perfect crystal, and any on an element, but not those behind its hull of competing phases."]}}